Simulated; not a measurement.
{"formula": "SrSnS3", "space_group": "Pnma", "property": "point defect", "of": {"defect": "interstitial H"}, "method": {"name": "DD-RSH-CAM supercell at one k-point, with the atoms held where r²SCAN left them after a search in PBEsol, and corrected for its size", "program": "VASP 6.6.1, with our DFT code for the band gap and the permittivities, and pydefect 0.10.1 for the correction"}, "notes": ["Charges from +1 to −1 were calculated, in a supercell of 80 atoms whose images lie 11.4 Å apart. There, at one mean-value k-point, away from Γ, VASP relaxed twelve defect structures with PBEsol, and then, with r²SCAN, the best at each charge that the defect held. A relaxation stops, often at its first step in the second functional, once it is predicted to gain under 4 meV more in the first or 8 meV in the second, and that gain is counted. One that runs out of steps may have up to 50 meV left. The size correction (after Kumagai and Oba) uses a static permittivity of 14 to 20 by axis.", "VASP then ran DD-RSH-CAM on four of the defect's structures and on the perfect cell, with the atoms held. Those are the states that were stable in r²SCAN or might become so, and the hybrid hasn't tested any other charge. The valence-band top is the perfect cell's highest level, moved by r²SCAN's step from its k-point to the true top, and the gap of 1.9 eV is DD-RSH-CAM's by our DFT code. These values leave out spin–orbit coupling, which hardly changes the ground state's gap. DD-RSH-CAM's share of exact exchange falls from 100% at short range to 14% at long range, which is the inverse of the crystal's electronic permittivity, and is half way between at 0.4 Å.", "Only its likeliest places were calculated, so a lower one may have been missed. Only the nearest neighbours are listed, so longer bonds may be left out.", "The remaining notes are on the crystal's structure and ground state.", "The gap in r²SCAN is typically 20 to 30% too narrow, by our tests."], "caution": "Some of these results are doubtful; see the notes after them.", "values": {"host_band_gap_eV": 1.92, "stable_charges": [1, 0, -1], "further_charges_may_be_stable": true, "transition_levels": [{"charges": "+1/0", "above_valence_band_eV": 1.87, "below_conduction_band_eV": 0.06}, {"charges": "0/-1", "above_valence_band_eV": 1.88, "below_conduction_band_eV": 0.05}]}, "structure": {"cell": {"a": 8.336, "b": 3.888, "c": 14.179}, "sites": [["Sr", "4c", 0.0754, 0.25, 0.1769], ["Sn", "4c", 0.3278, 0.25, 0.9422], ["S", "4c", 0.2039, 0.25, 0.785], ["S", "4c", 0.3472, 0.25, 0.5047], ["S", "4c", 0.4737, 0.25, 0.1043]], "relaxed_in": "r²SCAN", "starting_structure": "a calculated one from the Materials Project"}, "ground_state": {"method": "r²SCAN", "program": "our DFT code", "energy_above_hull_meV_per_atom": 4, "magnetic_order": "none"}, "notes_on_the_results": {"notes": ["As the Fermi level rises through the gap, the defect's charge goes from +1 to 0, then −1. (+1/0) lies 1.87 eV above the valence-band top and 0.06 eV below the conduction-band bottom. (0/−1) lies 1.88 eV above the valence-band top and 0.05 eV below the conduction-band bottom.", "Counting from the valence-band top, the study from r²SCAN's energies, in HSE06's gap of 1.6 eV, has (+1/0) at 1.54 eV. That puts (+1/0) 0.07 eV below HSE06's conduction-band bottom. That study's energy at a charge of 0 isn't plain r²SCAN's, whose self-interaction tends to spread a carrier. The trapped electron's energy is taken from its orbital, as calculated in the same structure without that carrier. Not all of that study's levels are settled.", "At a charge of +1, it has 1 S at 1.40 Å. At a charge of 0, with one unpaired electron and 33% of the atoms' spin on one Sn, it has 1 S at 1.36 Å. At a charge of −1, it has 1 S at 1.37 Å.", "No starting structure put a second electron into the first one's distortion, so a state with two may lie lower than any here, which would deepen its level or add one.", "The charge 0 is stable by only 0.01 eV, which is within this method's error, so it may not be stable at all. The level (0/−1) lies so near the conduction-band bottom that the charge −1 may not be stable."], "on_the_method": {"known_error": "This sort of defect wasn't checked systematically, but donors' levels deeper than 0.1 eV were 0.4 eV from measured ones on average, and anion vacancies' 0.2 eV."}}, "run_times": {"this_property": ["Our DFT code, r²SCAN DFPT permittivity and Born charges with their ground state (20 atoms, 60 k-points, further k-points of its own for the field's response): 56 s on 16 vCPUs (AMD EPYC).", "Our DFT code, RPA@r²SCAN dielectric matrix at one q-point with its ground state (20 atoms, 2 k-points, 1,917 empty bands, 150 eV screening cutoff): 73 s on 16 vCPUs (AMD EPYC).", "Our DFT code, DD-RSH-CAM single point (20 atoms, 32 k-points): 2.6 min on 32 vCPUs (Intel Xeon).", "Our DFT code, DD-RSH-CAM's screened stand-in single point with band energies (20 atoms, 32 k-points, bands at 4 k-points): 1.7 min on 32 vCPUs (AMD EPYC).", "Our DFT code, r²SCAN single point (20 atoms, 24 k-points): 17 s on 4 vCPUs (AMD EPYC).", "Our DFT code, HSE06 single point with band energies (20 atoms, 32 k-points, bands at 4 k-points): 2.6 min on 32 vCPUs (AMD EPYC).", "Our DFT code, r²SCAN single point with band energies (20 atoms, 42 k-points, bands at 4 k-points): 23 s on 4 vCPUs (AMD EPYC).", "Our DFT code, r²SCAN DFPT Γ-point phonons, permittivity and Born charges with their ground state (20 atoms, 60 k-points, further k-points of its own for the field's response): 1.7 min on 16 vCPUs (AMD EPYC).", "pydefect, finite-size charge corrections, 21 runs: 2 to 5 s each on 4 vCPUs, summing to 59 s.", "Its runs, timed or not, include those on the perfect crystal, and the semilocal search for the defect's structures."]}}